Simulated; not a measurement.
{"formula": "CsRbK2V2O7", "space_group": "C2/m", "property": "electric field gradients and quadrupole couplings", "method": {"name": "r²SCAN", "program": "dft", "known_error": "In our tests on 74 crystals, 83 quadrupole couplings of various elements lay typically 10% from the measured ones, and within 25% four times in five, though small ones can be far off."}, "notes": ["The gradients are for atoms at rest. Vzz is the tensor's principal value of largest size. A coupling is the size of eQVzz/h, for the isotope's tabulated quadrupole moment Q (Stone, IAEA, INDC(NDS)-0833, 2021). A site's number counts its element's sites in the structure's order.", "The remaining notes are on the crystal's structure and ground state.", "In a chromate or an alkali metal's vanadate, the gap in r²SCAN can be too wide, as four were by 15 to 23% in our tests."], "caution": "Some of these results are doubtful; see the notes after them.", "values": {"sites": {"Cs": {"Vzz_1e21_V_per_m2": 5.49, "asymmetry": 0.67, "isotope": "133Cs", "quadrupole_coupling_size_MHz": 0.455, "highest_NQR_line_MHz": 0.093}, "Rb": {"Vzz_1e21_V_per_m2": 6.63, "asymmetry": 0.29, "isotope": "87Rb", "quadrupole_coupling_size_MHz": 21.4, "highest_NQR_line_MHz": 10.9}, "K": {"Vzz_1e21_V_per_m2": 0.97, "asymmetry": 0.64, "isotope": "39K", "quadrupole_coupling_size_MHz": 1.41, "highest_NQR_line_MHz": 0.754}, "V": {"Vzz_1e21_V_per_m2": 3.15, "asymmetry": 0.35, "Vzz_axis": "towards a neighbouring O", "isotope": "51V", "quadrupole_coupling_size_MHz": 3.97, "highest_NQR_line_MHz": 0.839}, "O1": {"Vzz_1e21_V_per_m2": 4.41, "asymmetry": 0.0, "isotope": "17O", "quadrupole_coupling_size_MHz": 2.73, "highest_NQR_line_MHz": 0.819}, "O2": {"Vzz_1e21_V_per_m2": 1.84, "asymmetry": 0.88, "isotope": "17O", "quadrupole_coupling_size_MHz": 1.14, "highest_NQR_line_MHz": 0.307}, "O3": {"Vzz_1e21_V_per_m2": -1.8, "asymmetry": 0.96, "isotope": "17O", "quadrupole_coupling_size_MHz": 1.11, "highest_NQR_line_MHz": 0.296}}}, "structure": {"cell": {"a": 10.826, "b": 6.502, "c": 7.377, "beta": 103.94}, "sites": [["Cs", "2a", 0, 0, 0], ["Rb", "2c", 0, 0, 0.5], ["K", "4i", 0.3162, 0, 0.3118], ["V", "4i", 0.3666, 0, 0.7952], ["O", "2b", 0, 0.5, 0], ["O", "4i", 0.2268, 0, 0.8551], ["O", "8j", 0.1215, 0.289, 0.3325]], "relaxed_in": "r²SCAN", "starting_structure": "a calculated one from the Open Quantum Materials Database"}, "ground_state": {"method": "r²SCAN", "program": "dft", "energy_above_hull_meV_per_atom": 37, "magnetic_order": "none"}, "notes_on_the_results": {"notes": ["By Löwdin's projections, V's d orbitals hold 3.33 electrons, and dxy + dx²−y² − (dxz + dyz)/2 − dz² is +0.16, with z along the axis of Vzz. These counts move charge from anions to cations, so they compare only between sites with like neighbours, and to about 0.03 electron. A positive imbalance makes Vzz more positive, but uneven p orbitals, which aren't counted, often outweigh it.", "Where the asymmetry is near 1, Vzz's sign and axis say little."]}, "run_times": {"this_property": ["r²SCAN single point with electric field gradients (13 atoms, 180 k-points): 11 s on 16 vCPUs (Intel Xeon).", "r²SCAN single point (13 atoms, 180 k-points): 14 s on 16 vCPUs (Intel Xeon).", "Together these used 6.7 vCPU-minutes."]}}